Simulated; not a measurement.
{"property": "core-level binding energies and their shifts (XPS)", "surface": "α-cristobalite SiO₂(101) with 4.9 single silanols per nm²", "species": "What this step leaves on the surface.", "step": "First ligand exchange, on α-cristobalite SiO₂(101) with 4.9 single silanols per nm²: Zr(NMe₂)₄ binds at O–H and loses NMe₂ as HNMe₂", "equation": "O–H* + Zr(NMe₂)₄ → O–Zr(NMe₂)₃* + HNMe₂", "notation": "A star marks what is bound to the surface. NMe₂ is dimethylamido.", "molecules": ["Zr(NMe₂)₄, tetrakis(dimethylamido)zirconium (TDMAZ)", "HNMe₂, dimethylamine"], "structure_from": "r²SCAN+rVV10 in our DFT code relaxed it, after a search with a learned potential. In that functional the step's energy is -1.90 eV, where a negative one is downhill. That doesn't show that the step occurs, and the product may have lower forms.", "series": ["Core levels after a step on several surfaces: Zr(NMe₂)₄ binds at X–H and loses NMe₂ as HNMe₂, changing the surface", "Core levels after a step on α-cristobalite SiO₂(101) with 4.9 single silanols per nm²: M(NMe₂)₄ binds at O–H and loses NMe₂ as HNMe₂, changing the central atom M", "Core levels after a step on α-cristobalite SiO₂(101) with 4.9 single silanols per nm²: ZrL₄ binds at O–H and loses L as HL, changing the ligand L", "Core levels after a step on α-cristobalite SiO₂(101) with 4.9 single silanols per nm²: a precursor of Zr binds at O–H and loses NMe₂ as HNMe₂, changing the rest of the precursor", "Core levels after a step on α-cristobalite SiO₂(101) with 4.9 single silanols per nm²: Zr(NMe₂)₄ loses one NMe₂ after another, the first as it arrives from the gas, changing the number of ligands already lost"], "slab": "The slab was cut from the bulk crystal, with two sheets of tetrahedra. Its lowest layers are held at the bulk's places, and their cut bonds are capped with H. Its top was annealed with the learned potential PET-MAD-S 1.6, and r²SCAN+rVV10 then chose among several forms. Here its cell has 64 O, 32 Si, 33 H, Zr, 6 C and 3 N in all, on 1.63 nm², which makes 0.61 of the added species per nm².", "definition": "A binding energy is the energy that takes one electron out of that atom's core shell, with the other electrons relaxed and the nuclei held, as in the main line of an X-ray photoelectron spectrum (XPS). It counts from the clean face's vacuum level, with the substrate's own lines held where they are on the clean face, as spectra are aligned in practice. A measured spectrum counts from the sample's Fermi level, and so lies several eV lower, so it's the distances between the lines here, the substrate's included, that compare with one. A shift is this line less the other, so that a positive one is a higher binding energy. Its initial-state part is the change in the depth of the shell's Kohn–Sham level without a hole, and its final-state part is the rest, which is negative where the hole is better screened. Satellites, multiplets and vibrations are left out.", "method": "Plane-wave PAW DFT in VASP 6.6.1, in r²SCAN, HSE06 and PBEsol, all on that one structure, with a cutoff of 450 eV, real-space projectors, Gaussian smearing of 0.05 eV, the Γ point, and the Coulomb kernel cut off across the vacuum. The PAW files are O, Si_GW, H, Zr_sv, C and N_GW. Each energy is the difference of two self-consistent total energies, with and without the hole (ΔSCF). The hole is spherical and has no spin, and the rest of the core is frozen. The runs have no spin. The electron leaves the slab. Our own classical correction turns the thin slab, with a hole in every cell, into a thick solid with one hole. It treats the hole as a charge in a layered dielectric (after Komsa and Pasquarello, Phys. Rev. Lett. 110, 095505, 2013), whose permittivity is the slab's own answer to a field in r²SCAN. With a hole the bands' fillings are held, with few or no empty bands, so VASP's warnings of too few bands and of their order are expected. The energy is minimised until a step gains under 3 meV, or for at most 16 steps (twice, if those still gain over 30), in PBEsol from the ground state's orbitals, and then in each other functional from the last one's. That aims at the state which grows out of the ground state, though where the hole pulls an empty level down, electrons can drift into it. Charges are Bader's, from critic2, and count the hole's own. They're only a rough guide to a shift, since a hole makes its atom's basin swell, and the border between two atoms of one element moves easily. So a species' gain of Bader electrons overstates what the hole draws from the slab, most of all where its atom is bonded to the surface. A bond here is a distance within about 0.4 Å of the sum of two covalent radii.", "scale": "The calculation gives only differences, so each functional is made to match one measured line of each element, which no shift depends on: Zr 3d5/2 at 178.8 eV from the Fermi level in zirconium (as given by the X-Ray Data Booklet), with HSE06 made to match r²SCAN on ZrCl4 gas instead; N 1s at 405.52 eV in NH3 gas (as given by Jana and Herbert, 2023); C 1s at 290.84 eV in CH4 gas (as given by Wang and Chong, 2025); O 1s at 539.9 eV in H2O gas (as given by Ozaki et al., 2016); Si 2p3/2 at 107.1 eV in SiH4 gas (our estimate from the 107.3 eV that Ozaki et al., 2016 give for Si 2p, which we take for the doublet's centre). ", "known_errors": "Our lab check was on OH, water and small molecules on oxides, half of them on TiO₂. r²SCAN missed 14 measured shifts between two lines of one element in one sample by 0.30 eV on average, or 11% of their mean size (HSE06 by 0.31 eV and PBEsol by 0.29 eV), and by 1.1 at most, and had the right sign in 14 of the 14 of 0.2 eV or more. It missed 4 distances between lines of unlike elements by 0.34 eV on average, or 0.16% (HSE06 by 0.26 eV and PBEsol by 0.53 eV), and by 0.5 at most. That met our own marks. It had no case like this one, with such a species on this sort of substrate, so these values' errors may be larger. A transition metal's own line in a compound is less sure: r²SCAN missed 6 measured shifts of Ti, Cr, Fe and Co between gases by 0.45 eV on average, or 18% (HSE06 by 0.30 eV). The scale of Zr is set in a metallic crystal, and carries over to other materials less well. On such scales r²SCAN's binding energies of gases were off from measurements by -0.1 to +0.1 eV for Sn, -1.2 to -0.3 eV for Ti, -1.1 to -0.3 eV for Cr, +0.3 to +0.4 eV for Fe and +0.2 to +0.9 eV for Co (at most 0.3%), and no other element was tested. A distance between such a line and another element's has that error too, and shifts between like compounds should be surer. On the molecules by which we chose the PAW files, r²SCAN's shifts differed on average from those of all-electron PySCF, whose whole core relaxes, by 0.05 eV for Zr (2%; 4 molecules; 0.05 eV in the final-state part alone), 0.04 eV for N (1%; 8 molecules; 0.02 eV in the final-state part alone), 0.05 eV for C (1%; 10 molecules; 0.03 eV in the final-state part alone), 0.03 eV for O (2%; 8 molecules; 0.05 eV in the final-state part alone) and 0.18 eV for Si (7%; 6 molecules; 0.11 eV in the final-state part alone). In tests on a few insulators and semiconductors, a line moved by 0.03 eV on average and 0.16 at most with the holes twice as far apart, at the same coverage (21 holes, in PBEsol); by 0.03 eV on average and 0.10 at most with a thicker slab (9 holes, in PBEsol); by 0.01 eV on average and 0.08 at most with a finer k-mesh (15 holes, in PBEsol); by 0.03 eV on average and 0.13 at most with a cutoff of 600 eV and exact projectors (9 holes, in r²SCAN). Between our thin slabs of one compound, the distance of the substrate's own lines from each other varies by up to about 0.4 eV (0.7 in SrTiO₃). No shift of a surface species from a free molecule was checked against measurements, and such a one also has the error of the face's vacuum level. The lines are for this coverage, and include the field of the species in the other cells. In three PBEsol tests outside metals, a quarter of the coverage moved a line by 0.14 to 0.37 eV, or 14 to 27% of the species' change to the vacuum level. A line also depends on its structure: bonds 0.02 Å shorter moved one molecule's Hf 4f by 0.22 eV.", "substrate": {"about": "Its own lines are of a hole on one atom near the clean slab's middle, which is only 4 Å under its outermost atoms, moved by their initial-state shifts to the mean of that element's atoms there.", "binding_energy_eV": {"Si 2p3/2": {"r²SCAN": 108.64, "HSE06": 108.69, "PBEsol": 108.4}, "O 1s": {"r²SCAN": 537.97, "HSE06": 537.95, "PBEsol": 537.94}}, "electronic_permittivity_in_the_slab's_middle_in_r²SCAN": 2.2, "change_of_the_vacuum_level_from_the_clean_face's_in_r²SCAN_eV": -0.48}, "lines": [{"line": "Zr 3d5/2", "atom": "Zr1", "which_is": "Zr in C6H18N3Zr, bonded to 3 N, and to 2 O of the surface", "atoms_like_it_with_itself": 1, "bond_lengths_ang": {"N": [2.04, 2.05, 2.15], "surface O": [2.01, 2.57]}, "height_over_the_clean_face's_outermost_heavy_atom_ang": 1.4, "binding_energy_eV": {"r²SCAN": 186.16, "HSE06": 186.18, "PBEsol": 185.85}, "shifts": [{"from": "free Zr(NMe2)4's Zr bonded to 4 N", "eV": {"r²SCAN": 0.94, "HSE06": 0.96, "PBEsol": 0.92}, "initial-state_part_in_r²SCAN_eV": 1.34, "final-state_part_in_r²SCAN_eV": -0.4}], "in_r²SCAN": {"bader_charge_without_and_with_the_hole_e": [2.44, 2.39], "species'_gain_of_bader_electrons_with_the_hole": 0.22, "correction_for_the_hole's_images_already_included_eV": 2.26}}, {"line": "N 1s", "atom": "N2", "which_is": "N in C6H18N3Zr, bonded to 2 C and Zr", "atoms_like_it_with_itself": 3, "bond_lengths_ang": {"C": [1.44, 1.45], "Zr": [2.05]}, "height_over_the_clean_face's_outermost_heavy_atom_ang": 2.3, "binding_energy_eV": {"r²SCAN": 403.13, "HSE06": 403.16, "PBEsol": 403.31}, "shifts": [{"from": "free Zr(NMe2)4's N bonded to 2 C and Zr", "eV": {"r²SCAN": 0.28, "HSE06": 0.29, "PBEsol": 0.3}, "initial-state_part_in_r²SCAN_eV": 0.78, "final-state_part_in_r²SCAN_eV": -0.5}], "in_r²SCAN": {"bader_charge_without_and_with_the_hole_e": [-1.3, -1.21], "species'_gain_of_bader_electrons_with_the_hole": 0.12, "range_of_the_like_atoms'_initial-state_shifts_from_this_one_eV": [-0.13, 0.11], "correction_for_the_hole's_images_already_included_eV": 2.28}}, {"line": "C 1s", "atom": "C3", "which_is": "C in C6H18N3Zr, bonded to 3 H and N", "atoms_like_it_with_itself": 6, "bond_lengths_ang": {"H": [1.09, 1.1, 1.1], "N": [1.46]}, "height_over_the_clean_face's_outermost_heavy_atom_ang": 1.3, "binding_energy_eV": {"r²SCAN": 290.67, "HSE06": 290.7, "PBEsol": 290.62}, "shifts": [{"from": "free Zr(NMe2)4's C bonded to 3 H and N (the mean of 8 such atoms, at 290.89 eV in r²SCAN, which lie from 290.81 to 290.98)", "eV": {"r²SCAN": -0.22, "HSE06": -0.22, "PBEsol": -0.25}, "initial-state_part_in_r²SCAN_eV": 0.43, "final-state_part_in_r²SCAN_eV": -0.65}], "in_r²SCAN": {"bader_charge_without_and_with_the_hole_e": [0.37, -0.77], "species'_gain_of_bader_electrons_with_the_hole": 0.09, "range_of_the_like_atoms'_initial-state_shifts_from_this_one_eV": [-0.02, 0.32], "correction_for_the_hole's_images_already_included_eV": 2.21}}, {"line": "O 1s", "atom": "O4", "which_is": "surface O bonded to H and Si, and to Zr of the species", "atoms_like_it_with_itself": 1, "bond_lengths_ang": {"H": [0.97], "Si": [1.65], "species Zr": [2.57]}, "height_over_the_clean_face's_outermost_heavy_atom_ang": 0.1, "binding_energy_eV": {"r²SCAN": 538.95, "HSE06": 538.96, "PBEsol": 538.84}, "shifts": [{"from": "the substrate's own line", "eV": {"r²SCAN": 0.98, "HSE06": 1.01, "PBEsol": 0.9}, "initial-state_part_in_r²SCAN_eV": 0.83, "final-state_part_in_r²SCAN_eV": 0.15}], "in_r²SCAN": {"bader_charge_without_and_with_the_hole_e": [-1.49, null], "correction_for_the_hole's_images_already_included_eV": 2.11}}, {"line": "O 1s", "atom": "O5", "which_is": "surface O bonded to Si, and to Zr of the species", "atoms_like_it_with_itself": 1, "bond_lengths_ang": {"Si": [1.59], "species Zr": [2.01]}, "height_over_the_clean_face's_outermost_heavy_atom_ang": -0.4, "binding_energy_eV": {"r²SCAN": 536.23, "HSE06": 536.22, "PBEsol": 536.27}, "shifts": [{"from": "the substrate's own line", "eV": {"r²SCAN": -1.74, "HSE06": -1.73, "PBEsol": -1.67}, "initial-state_part_in_r²SCAN_eV": -1.0, "final-state_part_in_r²SCAN_eV": -0.74}], "in_r²SCAN": {"bader_charge_without_and_with_the_hole_e": [-1.5, -0.85], "correction_for_the_hole's_images_already_included_eV": 2.11}}], "agreement_of_the_functionals": {"shifts_whose_sign_they_agree_on": 5, "shifts_whose_sign_they_disagree_on": 0, "their_mean_span": "0.05 eV, or 6% of the shifts' mean size"}, "clean_face's_top_atoms'_binding_energies_in_r²SCAN_eV": ["O bonded to H and Si, 0.3 Å deep: 538.52", "O bonded to 2 Si, 1.3 Å deep: 538.13", "O bonded to 2 Si, 1.9 Å deep: 538.04", "O bonded to 2 Si, 2.9 Å deep: 537.98"], "structure": {"about": "In Å, with z along the outward normal. The atoms with lines are numbered, and the rest of the species and the slab's nearest atoms follow.", "cell_ang": [[12.857, 0.0, 0.0], [-2.052, 12.692, 0.0], [0.0, 0.0, 23.0]], "atoms": ["Zr1 0.00 0.00 0.00", "N2 1.10 -1.44 0.95", "C3 1.55 2.85 -0.05", "O4 2.21 -0.03 -1.32", "O5 -0.90 -0.41 -1.74", "C 2.36 -1.35 1.65", "C 0.57 -2.79 0.91", "H 3.13 -1.98 1.19", "H 2.73 -0.32 1.65", "H 2.27 -1.67 2.70", "H -0.38 -2.82 0.36", "H 0.37 -3.17 1.93", "H 1.26 -3.49 0.42", "N 0.37 2.08 0.37", "C -0.17 2.69 1.59", "H 1.91 2.53 -1.02", "H 2.37 2.75 0.67", "H 1.30 3.91 -0.13", "H -1.07 2.18 1.91", "H 0.56 2.66 2.41", "H -0.41 3.75 1.41", "C -2.93 0.37 0.61", "N -1.68 -0.16 1.14", "C -1.85 -0.71 2.46", "H -2.79 0.74 -0.41", "H -3.71 -0.41 0.58", "H -3.31 1.20 1.22", "H -0.91 -1.12 2.83", "H -2.19 0.06 3.18", "H -2.61 -1.51 2.47", "H 2.53 -0.92 -1.10", "Si -1.19 -1.05 -3.17", "Si 2.58 0.60 -2.80", "H -0.75 2.67 -0.70", "H -3.72 2.77 -1.35", "O 1.28 1.45 -3.17", "O 2.77 -3.55 -1.68", "O -0.69 0.01 -4.31", "O -0.36 -2.44 -3.32", "O 2.81 -0.59 -3.87", "O -1.47 3.11 -1.29", "O 3.87 1.56 -2.69", "O -2.73 -1.47 -3.44", "O 0.14 4.75 -2.68", "O -4.64 2.77 -1.66", "H 3.69 -3.56 -1.37", "O -4.08 0.72 -3.26", "Si 0.08 1.43 -4.26", "O 2.67 4.90 -3.37", "Si -1.14 3.76 -2.72"]}, "run_times": ["the ground state of a slab in VASP, in PBEsol and then r²SCAN and then HSE06, with its answer to a field (139 atoms): 1,602 s on 16 vCPUs (Intel Xeon).", "a core hole of a slab in VASP, in PBEsol and then r²SCAN and then HSE06, 5 runs (139 atoms): 730 to 975 s each on 16 vCPUs (AMD EPYC, Intel Xeon)."]}